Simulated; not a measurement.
{"formula": "Na3Y(BO3)2", "space_group": "P2_1/c", "property": "orbital make-up of the electronic states", "method": {"name": "r²SCAN, with Löwdin's projections of the states", "program": "our DFT code", "known_error": "In our tests on 61 crystals, our DFT code and VASP agreed within 0.05 eV on a centre and 1 point on a share nine times in ten, but another choice of orbitals often changes a share by 10 to 60% of itself, and typically moves a centre by 0.1 eV, or by 0.3 for an early metal's d and 0.7 for a metal's p."}, "notes": ["Our DFT code projects the states on free atoms' orbitals, made orthogonal by Löwdin's method, and our own script averages over energy, so counts and shares are approximate.", "A shell's centre is the mean energy of the middle 80% of its filled states, over all its element's atoms, and its marks are the means around their 10% and 90% points. Its count includes its share of the bonds, so a formally empty shell has one too.", "What a shell has below the lowest energy that is counted, as in the 2s bands of N, O and F, is left out, so its count can be short.", "Energies are from the valence-band top, and states are counted down to −12 eV. A shell may have gaps between its marks, so its centre is a mean and needn't be a level. Weight in a distant band can pull a mark far out, and the centre too.", "The shares of the highest filled and the lowest empty state are means over any states that are degenerate with them. Those within 0.3 eV can differ, since a flatter band nearby can outweigh that state.", "The d shell of Y is wide enough to take in part of the neighbours' states, so its weight in the filled states can be too high.", "The remaining notes are on the crystal's structure and ground state.", "The gap in r²SCAN is typically 20 to 30% too narrow, by our tests."], "caution": "Some of these results are doubtful; see the notes after them.", "structure": {"cell": {"a": 6.47, "b": 8.485, "c": 11.991, "beta": 118.19}, "sites": [["Na", "4e", 0.0595, 0.203, 0.0699], ["Na", "4e", 0.3297, 0.5559, 0.1134], ["Na", "4e", 0.3987, 0.7001, 0.383], ["Y", "4e", 0.0958, 0.1274, 0.8279], ["B", "4e", 0.1703, 0.0574, 0.3797], ["B", "4e", 0.3626, 0.5882, 0.6241], ["O", "4e", 0.0789, 0.1159, 0.2561], ["O", "4e", 0.1426, 0.5999, 0.8936], ["O", "4e", 0.2358, 0.6914, 0.6577], ["O", "4e", 0.2529, 0.5082, 0.5102], ["O", "4e", 0.2697, 0.1637, 0.4768], ["O", "4e", 0.401, 0.064, 0.7972]], "relaxed_in": "r²SCAN", "starting_structure": "a measured one from the Crystallography Open Database"}, "values": {"filled_shells": {"Y 4d": {"electrons_per_atom": 1.2, "centre_eV": -3.06, "lower_mark_eV": -5.3, "upper_mark_eV": -1.0}, "B 2p": {"electrons_per_atom": 1.1, "centre_eV": -4.13, "lower_mark_eV": -4.8, "upper_mark_eV": -3.4}, "O 2p": {"electrons_per_atom": 5.0, "centre_eV": -2.47, "lower_mark_eV": -5.1, "upper_mark_eV": -0.7}}, "shares_within_0.3_eV_of_the_valence_band_top_percent": {"O 2p": 96, "Y 4d": 2, "the rest": 2}, "shares_within_0.3_eV_of_the_conduction_band_bottom_percent": {"O 2p": 3, "Y 4d": 1, "the rest": 95}, "shares_of_the_highest_filled_state_percent": {"O 2p": 98, "Y 4d": 1, "the rest": 1}, "shares_of_the_lowest_empty_state_percent": {"O 2p": 1, "Y 4d": 1, "the rest": 97}}, "ground_state": {"method": "r²SCAN", "program": "our DFT code", "energy_above_hull_meV_per_atom": 0, "magnetic_order": "none"}, "notes_on_the_results": {"notes": ["The rest of the states lies in shells that aren't named, such as most elements' outer s, or in no orbital, as between the atoms. At the conduction-band bottom it is so large that the named shells are a poor description. Most metals' empty p shells aren't projected on, so their neighbours' counts and shares take in part of that weight."]}, "run_times": {"this_property": ["Our DFT code, r²SCAN single point with density of states (48 atoms, 36 k-points, 378-point k-mesh for the density of states): 2.1 min on 16 vCPUs (AMD EPYC)."]}}